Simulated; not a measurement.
{"formula": "Y6Ru2Cu", "space_group": "Immm", "property": "optical response and colour of a metal", "method": {"name": "r²SCAN", "program": "dft", "known_error": "In our tests on 21 metals, its reflectance near 633 nm missed the measured one by 4 percentage points in the median, but by 19 to 28 in copper, TiN and AuAl₂, and in an earlier test by 38 in VN."}, "notes": ["The spectrum is that of independent particles, without local fields or spin–orbit coupling. The free electrons' damping isn't calculated, but taken as 0.1 eV. The transitions between bands are smeared by 0.1 eV, and their lifetimes, which would smooth peaks and dips, are left out.", "A reflectance is a flat surface's at normal incidence, and the colour is that of its mirror reflection in daylight. They and ε are means over polarisations. The film is free-standing and has that mean ε, and the sunlight is AM1.5G. The sphere is far smaller than the wavelength, and a value for a range is a mean over photon energy.", "The lowest plasmon is taken as the first energy at which ε₁ rises through zero with an ε₂ under 2, or under 5 if that zero is sharp. The strongest peak of energy loss can lie far higher. Over 8 eV ε₁ often grazes zero, so the plasmon can be many eV wide, and another zero could have counted. Its energy hasn't been tested against measurement."], "values": {"unscreened_plasma_energy_of_free_electrons_eV": 1.63, "least_unscreened_plasma_energy_over_polarisations_eV": 1.38, "polarisation_of_plasmon_and_onset": "along b", "lowest_plasmon_eV": 11.21, "interband_onset_eV": null, "reflectance_percent": {"450 nm": 55, "550 nm": 56, "633 nm": 55, "650 nm": 55}, "permittivity_at_633_nm": {"ε1": -0.23, "ε2": 22}, "interband_ε2": {"0.5 eV": 71, "0.75 eV": 46, "1 eV": 36, "1.25 eV": 33, "1.5 eV": 25, "2 eV": 21, "3 eV": 13, "5 eV": 5.5}, "plasmonic_quality_−ε1/ε2_at_633_nm": 0.01, "colour_CIELAB": {"L*": 80, "a*": -2, "b*": 0, "C*": 2}, "sunlight_absorbed_by_an_opaque_piece_percent": 42, "daylight_through_a_10_nm_film_percent": 21, "width_of_hyperbolic_range_eV": 0.0, "absorption_of_a_small_sphere_in_water_um2_per_um3": {"400 to 700 nm": 16, "700 to 1350 nm": 5.0}, "mean_interband_ε2_from_800_to_2500_nm": 40}, "structure": {"cell": {"a": 9.44, "b": 9.386, "c": 10.16}, "sites": [["Y", "8l", 0, 0.1824, 0.1711], ["Y", "8m", 0.3098, 0, 0.246], ["Y", "8n", 0.3224, 0.2737, 0], ["Ru", "4e", 0.1831, 0, 0], ["Ru", "4i", 0, 0, 0.3772], ["Cu", "2b", 0, 0.5, 0.5], ["Cu", "2d", 0.5, 0, 0.5]], "relaxed_in": "r²SCAN", "starting_structure": "a calculated one from the Alexandria database"}, "ground_state": {"method": "r²SCAN", "program": "dft", "energy_above_hull_meV_per_atom": 72, "magnetic_order": "none"}, "notes_on_the_results": {"notes": ["The free electrons' plasma energy is 1.63 eV (1.4 along a, 1.8 along b and 1.7 along c). The plasmon is given for light polarised along b, where the crystal conducts best. That polarisation's ε₁ first rises through zero at 1.01 eV, but with an ε₂ of 31 that is too damped to count as a plasmon. The lowest zero that is sharp, or has little loss, is the plasmon at 11.21 eV.", "For light polarised along b, the ε₂ of the transitions between bands is already over 1 at 0.3 eV, the lowest energy that is looked at, so no onset is given. A clear window, in which it stays under 1 just above the plasmon, is looked for only where the plasmon lies under 5 eV.", "At 633 nm, by axis, ε is −0.31 + 20i along a, 1.5 + 23i along b and −1.9 + 23i along c. Depending on the polarisation, it reflects 54% along a, 55% along b and 57% along c, a contrast of 3 points.", "The absorption of a small sphere of it in water has no strong, clear peak between 0.5 and 5 eV, but rises to 93 μm² per μm³ by 5 eV. The sphere's plasmon needs ε₁ near −3.5 and a small ε₂.", "From 0.3 eV, the lowest energy that is looked at, to 1.01 eV, ε₁ is negative for one polarisation and positive for another, and that is the widest of several such stretches. But to count as hyperbolic it has to be larger in size than ε₂ in both, and no such range is 0.05 eV wide. Within that stretch it comes nearest at 0.63 eV, where ε is 15 + 52i along a, −15 + 52i along b and −1.1 + 66i along c."]}, "run_times": {"this_property": ["r²SCAN single point with independent-particle optics (18 atoms, 192 k-points, 322 bands, k·p interpolation between the k-points): 2.5 min on 16 vCPUs (Intel Xeon)."]}}